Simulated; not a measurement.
{"subject": "Segregation of Al to the coincidence interface of Ru(0001) with two sheets of graphene", "series": ["Guests at the coincidence interface of Ru(0001) with two sheets of graphene, in which the guest changes", "Al at the interfaces of Ru (hcp), in which the other material or the faces that meet changes"], "method": "Plane-wave PAW r²SCAN+rVV10, at a cutoff of 450 eV, with no spin–orbit coupling, zero-point energy or entropy. The periodic cell has 155 sites and one guest for every 0.82 nm² of the interface, 9.7 Å from its images. Its size is fixed, and its second interface, whose atoms are held, is 15.4 Å away across the Ru. The learned potential PET-MAD proposed forms at the interface from 25 starts. r²SCAN+rVV10 relaxed 6 of those forms, mostly the likeliest to be lowest. The perfect crystal, in a cell of 96 sites, was searched likewise. The starts had the guest both on sites and in holes, and an atom that it replaces goes to the perfect crystal. A guest beside a vacancy wasn't tried, and a large one may lie lower there. Nor was it tried on the sites of the C or inside that, where it may lie lower. Relaxations ran to 0.015 eV/Å, looser than the program's default, on 6 k-points with a Gaussian smearing of 0.25 eV. Each energy is a single point on 31 k-points, at a smearing of 0.15 eV, with a search for lower electronic states, extrapolated to no smearing. In those the program solves a few k-points and interpolates to the rest, which isn't its default, and the search's trials take a coarser mesh. The other cells' meshes are about as dense. The other methods are such single points on r²SCAN+rVV10's lowest structures, scaled to their own volume of Ru: rev-vdW-DF2 (390 eV, lengths × 1.0054) and RPBE+D4 (390 eV, lengths × 1.0022). Neighbours are an element's atoms up to 1.25 times as far as its nearest. A segregation energy is a form's energy less that of the guest's lowest form in the perfect crystal, so a negative one means that the interface binds it. Whether the guest would dissolve or precipitate isn't tested.", "known_errors": "In our tests on 6 cases at interfaces, twice the area moved the lowest segregation energy by 0.04 eV on average (8% of the mean size, and at most 0.11 eV), and the change in the work of separation by 0.07 eV on average (8% of the mean size, and at most 0.18 eV). Harder searches on other potentials found a form over 0.05 eV lower, in the bulk or at the interface, in none of 20 random cases, and on the faces in 4 of 20. None of those tests had a compound wire or SiO2. ", "lab_check": "Too few measurements could be compared to pass or fail our segregation energies at interfaces. Against the only one, a loosely measured enthalpy at Al's interface with Al₂O₃, r²SCAN bound the guest too weakly, by 57% of the measured size.", "clean_interface": {"method": "r²SCAN+rVV10", "surface_cells_of_wire_and_partner": [13, 16], "angle_between_their_shortest_lattice_vectors_deg": 13.9, "wire_strain_percent": 0, "partner_principal_strains_percent": [-1.0, -1.0], "wire_thickness_A": 15.4, "partner_thickness_A": 6.3, "wire_atoms_in_a_full_layer": 13, "wire_atoms_added_at_the_interface": 0, "wires_outer_layers": [{"atoms": 13, "spacing_from_the_partners_first_layer_A": 2.46}], "pairs_across_the_interface": {"Ru-C": {"shortest_A": 2.22, "within_2.66_A": {"pairs_per_nm2": 19.5, "mean_A": 2.38}}}, "work_of_separation_J_m2": 0.72, "work_of_parting_one_layer_within_the_wire_J_m2": 6.76, "found_by": "learned potentials' searches over translations and the number of the wire's atoms, with the lowest forms relaxed in r²SCAN+rVV10. The orientation and termination were chosen, and the interface was kept sharp."}, "doubts": ["Some of these results are doubtful; see the notes after them."], "in_the_perfect_crystal": [{"form": "in place of Ru", "r²SCAN+rVV10": {"site_without_the_guest": {"neighbours": "12 Ru at a mean 2.66 Å", "Voronoi_volume_A3": 13.4}, "guest_to_neighbours_A": {"Ru": [2.66, 2.66, 2.66, 2.66, 2.66, 2.66, 2.71, 2.71, 2.72, 2.72, 2.72, 2.72]}, "guest_Voronoi_volume_A3": 13.7, "largest_move_of_the_host_A": 0.03, "guest_Bader_charge_e": 2.07}}], "at_the_interface": [{"form": "in place of Ru, 1.3 Å from the plane (the roomiest site)", "such_places_per_nm2": 3.66, "r²SCAN+rVV10": {"site_without_the_guest": {"neighbours": "9 Ru at a mean 2.64 Å and 8 C at a mean 3.23 Å", "Voronoi_volume_A3": 14.4}, "guest_to_neighbours_A": {"Ru": [2.59, 2.59, 2.59, 2.69, 2.69, 2.7, 2.71, 2.71, 2.71], "C": [3.04, 3.07, 3.19, 3.22, 3.38, 3.39, 3.52, 3.59, 3.74]}, "guest_Voronoi_volume_A3": 14.9, "largest_move_of_the_host_A": 0.17, "guest_Bader_charge_e": 1.8, "segregation_energy_eV": -0.91}}, {"form": "in place of Ru, 1.2 Å from the plane", "such_places_per_nm2": 3.66, "r²SCAN+rVV10": {"site_without_the_guest": {"neighbours": "3 C at a mean 2.65 Å and 9 Ru at a mean 2.66 Å", "Voronoi_volume_A3": 13.5}, "guest_to_neighbours_A": {"Ru": [2.58, 2.59, 2.59, 2.69, 2.69, 2.69, 2.7, 2.71, 2.73], "C": [2.99, 3.03, 3.17, 3.21, 3.4, 3.41, 3.44, 3.56, 3.73]}, "guest_Voronoi_volume_A3": 14.8, "largest_move_of_the_host_A": 0.57, "guest_Bader_charge_e": 1.82, "segregation_energy_eV": -0.78}}, {"form": "in place of Ru, 1.3 Å from the plane (the tightest site)", "such_places_per_nm2": 1.22, "r²SCAN+rVV10": {"site_without_the_guest": {"neighbours": "4 C at a mean 2.60 Å and 9 Ru at a mean 2.65 Å", "Voronoi_volume_A3": 12.8}, "guest_to_neighbours_A": {"Ru": [2.57, 2.57, 2.57, 2.67, 2.67, 2.68, 2.7, 2.71, 2.71], "C": [2.63, 2.95, 2.96, 2.96]}, "guest_Voronoi_volume_A3": 13.9, "largest_move_of_the_host_A": 0.38, "guest_Bader_charge_e": 1.91}}, {"form": "in place of Ru, 3.3 Å from the plane", "such_places_per_nm2": 1.22, "r²SCAN+rVV10": {"site_without_the_guest": {"neighbours": "12 Ru at a mean 2.65 Å", "Voronoi_volume_A3": 13.2}, "guest_to_neighbours_A": {"Ru": [2.57, 2.57, 2.58, 2.68, 2.68, 2.68, 2.7, 2.71, 2.71, 2.71, 2.71, 2.71]}, "guest_Voronoi_volume_A3": 13.4, "largest_move_of_the_host_A": 0.05, "guest_Bader_charge_e": 2.15}}], "lowest_form": {"segregation_energy_eV": {"r²SCAN+rVV10": -0.91, "rev-vdW-DF2": -0.94, "RPBE+D4": -0.93}, "agreement": "The methods agree on the sign. In r²SCAN+rVV10, rev-vdW-DF2 and RPBE+D4 the interface binds the guest. They span 0.03 eV, or 3% of the largest."}, "cohesion": {"method": "The cell is parted between its two materials by 13 Å of vacuum, with a dipole correction, and relaxed. The change in the work of separation is the guest's energy on the faces less that in its lowest form at the interface (Rice and Wang's measure), so a positive one strengthens it and a negative one embrittles it. This is ideal brittle parting, with no plasticity, and it matters only as far as the guest gathers there. r²SCAN+rVV10 relaxed 4 of the potential's forms on the faces. The two materials stay joined at the cell's second interface.", "lab_check": "This sort missed its lab check, of the sign of a guest's effect on adhesion. With the guest in the lowest form that counted on either face, r²SCAN (in some cases r²SCAN+rVV10) had the right sign in 12 of 13 cases where it lowers a measured adhesion, and in 6 of 11 where it raises one (3 of 11 before we found values on oxides' faces unsound, and stopped counting them). With the guest kept on the wire's face those were 9 of 13 and 9 of 11. Most of the measurements are loose, and a bare face can be far more reactive than a real one.", "doubts": ["Some of these results are doubtful; see the notes after them."], "with_the_guest_on_the_face_of_the_wire": {"form": "in place of Ru, 0.2 Å beyond the outermost plane of the face of Ru", "r²SCAN+rVV10": {"site_without_the_guest": {"neighbours": "9 Ru at a mean 2.66 Å"}, "guest_to_neighbours_A": {"Ru": [2.72, 2.72, 2.72, 2.72, 2.72, 2.73, 2.73, 2.73, 2.73]}, "largest_move_of_the_host_A": 0.18, "guest_Bader_charge_e": 1.51, "change_in_work_function_eV": -0.05, "segregation_energy_eV": -1.15}, "change_in_work_of_separation_eV_per_guest": {"r²SCAN+rVV10": -0.25, "rev-vdW-DF2": -0.16, "RPBE+D4": -0.08}, "at_this_coverage": {"r²SCAN+rVV10": {"J_m2": -0.05, "percent_of_the_clean_work": -6.8}}, "agreement": "The methods agree on the sign. In r²SCAN+rVV10, rev-vdW-DF2 and RPBE+D4 it lowers the work of separation of the interface. They span 0.17 eV, or 68% of the largest."}, "with_the_guest_on_the_face_of_the_other_material": {"form": "added, 2.1 Å beyond the outermost plane of the face of C", "r²SCAN+rVV10": {"guest_to_neighbours_A": {"C": [2.51, 2.51, 2.51, 2.52, 2.53, 2.53]}, "largest_move_of_the_host_A": 0.06, "guest_Bader_charge_e": 0.84, "change_in_work_function_eV": -0.9, "segregation_energy_eV": 3.38}, "change_in_work_of_separation_eV_per_guest": {"r²SCAN+rVV10": 4.28, "rev-vdW-DF2": 3.78, "RPBE+D4": 4.41}, "at_this_coverage": {"r²SCAN+rVV10": {"J_m2": 0.84, "percent_of_the_clean_work": 116.3}}, "agreement": "The methods agree on the sign. In r²SCAN+rVV10, rev-vdW-DF2 and RPBE+D4 it raises the work of this parting, which isn't the easiest. They span 0.63 eV, or 14% of the largest."}, "notes_on_the_results": {"doubts": ["In RPBE+D4, on the faces, the program questioned a state or an energy (dispersion_reference_change)."]}}, "structure": {"about": "The lowest form at the interface, relaxed in r²SCAN+rVV10, in Å, from the guest outwards. The interface is normal to z.", "cell": [[9.439, 2.335, 0.0], [-6.742, 7.006, 0.0], [-5.394, 1.557, 21.679]], "atoms": "Al 0.00 0.00 0.00; Ru -1.35 0.77 -2.06; Ru 1.36 0.77 -2.06; Ru 0.00 -1.57 -2.06; Ru 1.36 2.32 0.01; Ru 1.32 -2.35 0.05; Ru -1.35 2.34 0.02; Ru 2.71 -0.03 0.06; Ru -1.36 -2.35 0.06; Ru -2.71 0.00 0.04; C -0.73 -0.82 2.84; C 0.62 -1.20 2.76; C -1.07 0.53 2.96; C 1.62 -0.23 2.78; C -0.06 1.51 3.02; C 1.29 1.13 2.92; C -1.72 -1.78 2.51; C 0.95 -2.54 2.36; Ru 0.00 3.10 -2.00; Ru -2.67 -1.56 -2.01; Ru 2.68 -1.56 -2.00; C -2.40 0.92 2.71; C 2.94 -0.60 2.39; C -0.40 2.87 2.85; C 2.28 2.10 2.66; Ru 0.00 -0.01 -4.14; C -3.08 -1.39 2.39; C -1.41 -3.14 2.33; C -3.40 -0.04 2.42; C -0.06 -3.53 2.29; C 2.29 -2.96 2.27; C -2.74 2.28 2.58; C 3.31 -1.98 2.29; C -1.74 3.24 2.62; Ru -4.04 0.78 -2.02; Ru -2.69 3.11 -2.03; Ru 4.05 0.78 -2.02; Ru 2.71 3.10 -2.03; Ru -1.35 -3.90 -2.02; Ru 1.35 -3.90 -2.04; C 3.96 0.35 2.33; C 3.62 1.72 2.39; Ru -4.03 2.37 0.01; Ru 4.06 -2.36 0.07; C 0.60 3.84 2.65; C 1.94 3.46 2.58; Ru -1.34 2.34 -4.16; Ru -2.71 -0.02 -4.16; Ru 1.35 2.34 -4.16; Ru -1.36 -2.35 -4.16; Ru 2.71 -0.02 -4.16; Ru 1.36 -2.34 -4.16; C -4.78 0.34 2.28; C -4.08 2.67 2.24; Ru -5.37 -0.03 0.06; Ru 5.40 0.00 0.00; C 4.66 -2.40 2.33; C 5.33 -0.04 2.22; C -5.12 1.71 2.22; Ru 5.39 -1.57 -2.02; C 0.34 0.18 5.98; C -0.67 -0.79 5.91; C 1.69 -0.21 5.91; C -0.34 -2.16 5.79; Ru 4.04 -2.34 -4.14; C 0.00 1.54 6.04; Ru -4.04 2.32 -4.15; Ru 4.05 2.32 -4.15; C -2.02 -0.40 5.89; Ru 0.00 -4.68 -4.15; C 5.67 -1.42 2.27; C 2.02 -1.57 5.79; C 1.01 -2.54 5.74; C -1.35 1.94 5.98; C -2.36 0.96 5.91; Ru 1.35 0.77 -6.28; Ru -1.35 0.77 -6.28; Ru 0.00 -1.56 -6.28; C 2.70 0.77 5.89; C 1.02 2.52 5.98; C -3.03 -1.37 5.82; C -1.35 -3.13 5.78; C 2.36 2.13 5.91; Ru 5.40 0.00 -4.14; C -2.69 -2.74 5.81; C 3.37 -1.96 5.78; C -1.69 3.30 5.91; Ru 0.00 3.11 -6.28; Ru -2.69 -1.56 -6.27; Ru 2.70 -1.56 -6.28; C -3.71 1.35 5.79; C 4.05 0.38 5.82; C 0.68 3.88 5.91; Ru -6.75 2.30 0.01; Ru 6.77 -2.34 0.04; C -6.49 2.09 2.25; C -0.67 4.27 5.89; C -4.38 -0.98 5.81; C 4.38 -0.99 5.81; C -4.72 0.38 5.78; C -3.03 3.69 5.79; Ru 2.70 3.11 -6.29; Ru -4.04 0.77 -6.29; Ru 4.05 0.77 -6.29; Ru 1.35 -3.90 -6.28; C -4.04 2.71 5.74; C 7.01 -1.82 2.33; Ru 6.75 -2.35 -4.14; C 5.73 -1.38 5.82; Ru 0.00 -0.01 -8.40; C -6.06 0.77 5.79; Ru 5.40 -1.56 -6.28; Ru 4.05 -3.90 -6.29; C -5.39 3.10 5.70; Ru -1.34 2.33 -8.42; Ru 1.35 2.32 -8.42; Ru -2.69 -0.01 -8.42; Ru 1.35 -2.34 -8.42; Ru 2.70 -0.01 -8.42; Ru -1.35 -2.34 -8.42; C -6.40 2.13 5.74; Ru 0.00 1.54 9.07; Ru -1.35 -0.79 9.09; Ru 1.36 -0.80 9.09; Ru 2.70 1.54 9.09; Ru -2.71 1.54 9.09; Ru 4.05 2.32 -8.42; Ru 4.05 -2.34 -8.41; Ru -1.35 3.88 9.09; Ru -2.69 -3.12 9.09; Ru -4.05 -0.79 9.09; Ru 4.05 -0.80 9.09; C -7.75 2.51 5.79; Ru 2.70 -4.68 -8.42; Ru 5.40 -0.01 -8.42; Ru 8.09 -1.57 -6.29; Ru -1.35 0.77 -10.55; Ru 1.35 0.76 -10.55; Ru 0.00 -1.57 -10.55; Ru -4.04 3.88 9.10; Ru -5.40 1.55 9.10; Ru 2.70 -1.57 -10.55; Ru 6.74 -2.34 -8.41; Ru 2.70 3.10 -10.54; Ru 1.35 -3.90 -10.54; Ru -4.05 0.77 -10.55; Ru 4.05 0.77 -10.55; Ru 4.04 -3.90 -10.54; Ru 5.40 -1.57 -10.55; Ru -6.74 3.88 9.10; Ru -8.09 1.56 9.09; Ru 6.74 0.77 -10.55; Ru 9.44 -2.34 -8.42; Ru 6.74 -3.90 -10.54; Ru 8.09 -1.57 -10.55"}, "notes_on_the_results": {"doubts": ["In RPBE+D4, at the interface, the program questioned a state or an energy (dispersion_reference_change)."]}, "run_times": ["r²SCAN+rVV10 stresses of the perfect crystal, for its lattice, in the DFT code (2 atoms): 25 s on 16 vCPUs (AMD EPYC).", "relaxations with the learned potential PET-MAD, which propose the guest's sites, 3 runs (96 to 155 atoms): 155 to 222 s each on 16 vCPUs (AMD EPYC, Intel Xeon).", "r²SCAN+rVV10 relaxation, 20 runs (96 to 156 atoms): 114 to 2,486 s each on 8 vCPUs (AMD EPYC, Intel Xeon, Intel Xeon 6975P-C).", "r²SCAN+rVV10 single point, with a search for lower electronic states, in the DFT code, 2 runs (96 atoms): 807 to 1,858 s each on 8 vCPUs (AMD EPYC, Intel Xeon).", "rev-vdW-DF2 stresses of the perfect crystal, for its lattice, in the DFT code (2 atoms): 16 s on 16 vCPUs (AMD EPYC).", "rev-vdW-DF2 single point, with a search for lower electronic states, in the DFT code, 2 runs (96 atoms): 346 to 487 s each on 8 vCPUs (AMD EPYC).", "RPBE+D4 stresses of the perfect crystal, for its lattice, in the DFT code (2 atoms): 14 s on 16 vCPUs (AMD EPYC).", "RPBE+D4 single point, with a search for lower electronic states, in the DFT code, 2 runs (96 atoms): 317 to 320 s each on 8 vCPUs (AMD EPYC).", "r²SCAN+rVV10 single point, with a search for lower electronic states, in the DFT code (155 atoms): 1,586 s on 16 vCPUs (Intel Xeon).", "r²SCAN+rVV10 single point, with a search for lower electronic states, in the DFT code, 6 runs (155 to 156 atoms): 57 to 79 s each on one H100.", "rev-vdW-DF2 single point, with a search for lower electronic states, in the DFT code, 4 runs (155 to 156 atoms): 24 to 29 s each on one H100.", "rev-vdW-DF2 single point, with a search for lower electronic states, in the DFT code (155 atoms): 34 s on one H200.", "RPBE+D4 single point, with a search for lower electronic states, in the DFT code, 4 runs (155 to 156 atoms): 25 to 37 s each on one H100.", "RPBE+D4 single point, with a search for lower electronic states, in the DFT code (155 atoms): 34 s on one H200.", "r²SCAN+rVV10 single point, with a search for lower electronic states, in the DFT code (155 atoms): 67 s on one H200."]}